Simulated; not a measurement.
{"formula": "C4H16I4N2O2Pb", "space_group": "P2_1/c", "property": "surface energy and band edges", "of": {"face": "(0 0 1)", "termination": "H, with HI at 0.59 Å beneath it as cut"}, "method": {"name": "r²SCAN+rVV10 on a slab, with HSE06 for the band edges that are marked so", "program": "dft", "known_error": "In our tests on ten faces, ionisation energies were on average 0.4 eV off in HSE06 and 0.8 in r²SCAN, and up to 1.1 and 1.7 too low (MgO), and seven faces' affinities 0.3 and 0.4 eV off on average, and up to 0.9 and 1.2; the surface energy is untested."}, "notes": ["Layers, chains or molecules can stay where the learned potential left them, with forces under the limit, so the outer atoms' moves are unsure.", "The cut isn't flat, but goes round some atoms.", "The cut breaks 2.2 Pb–I (3.23 Å) bonds per nm², for the two new faces together.", "The slab is bare and stoichiometric. A learned potential (PET-OMat) chose its cut and starting positions, from which r²SCAN+rVV10 relaxed it, with its middle held. A reconstruction may have been missed.", "The remaining notes are on the crystal's structure and ground state.", "The gap in r²SCAN+rVV10 is typically 20 to 30% too narrow, by our tests.", "With spin–orbit coupling a gap in r²SCAN+rVV10 is usually too narrow, so it needn't be nearer the real one than the gap without."], "caution": "The crystal's structure or ground state is in some doubt; see the notes after the results.", "structure": {"cell": {"a": 10.097, "b": 8.972, "c": 8.88, "beta": 100.34}, "sites": [["N", "4e", 0.2829, 0.0763, 0.4768], ["H", "4e", 0.2064, 0.0097, 0.4215], ["H", "4e", 0.2507, 0.1854, 0.4734], ["H", "4e", 0.2497, 0.0579, 0.7033], ["H", "4e", 0.2617, 0.6973, 0.1034], ["H", "4e", 0.3624, 0.0737, 0.4187], ["H", "4e", 0.3881, 0.6671, 0.2667], ["H", "4e", 0.4189, 0.0928, 0.6832], ["H", "4e", 0.4555, 0.7241, 0.5426], ["Pb", "2a", 0, 0, 0], ["C", "4e", 0.3283, 0.029, 0.639], ["C", "4e", 0.3543, 0.6359, 0.1468], ["O", "4e", 0.4543, 0.6685, 0.0565], ["I", "4e", 0.0237, 0.6998, 0.8058], ["I", "4e", 0.3188, 0.0415, 0.0733]], "relaxed_in": "r²SCAN+rVV10", "starting_structure": "a measured one from the Crystallography Open Database", "slab": {"atoms": 174, "thickness_A": 26.2, "surface_cell": {"a": 8.97, "b": 10.1, "gamma": 90.0}}}, "values": {"surface_energy_J_per_m2": 0.19, "ionisation_energy_eV": 5.46, "electron_affinity_eV": 3.18, "ionisation_energy_hse06_eV": 5.65, "electron_affinity_hse06_eV": 3.08, "gap_at_face_eV": 2.28, "tensile_surface_stress_averaged_over_directions_N_per_m": 0.0, "outer_atoms_move_out_from_slab_middle_A": {"H": 0.13}}, "ground_state": {"method": "r²SCAN+rVV10", "program": "dft", "energy_above_hull_meV_per_atom": 86, "magnetic_order": "none"}, "notes_on_the_results": {"notes": ["The values leave out spin–orbit coupling, which takes the crystal's gap from 2.28 to 1.39 eV, and can move both band edges.", "Another cut of this face gives 0.23 J/m².", "The remaining notes are on the crystal's structure and ground state.", "The ground state's band edges weren't searched for again with spin–orbit coupling, so its gap with that may be too wide."]}, "run_times": {"this_property": ["The learned potential PET-OMat, first guess at the structure, which DFT may not use (58 atoms): 24 s on 4 vCPUs (AMD EPYC).", "The learned potential PET-OMat, screening and relaxations of candidate slabs, 4 runs: from 5.8 min (at most 128 atoms, 1 face) to 18 min (at most 128 atoms, 8 faces) on 16 vCPUs (AMD EPYC), summing to 48 min.", "r²SCAN+rVV10 relaxation in a fixed cell, 8 runs (4 k-points, cell with vacuum): from 73 s (116 atoms, 13 steps) to 8.5 min (174 atoms, 16 steps) on 16 vCPUs, summing to 30 min.", "r²SCAN+rVV10 single point, 15 runs: from 11 s (58 atoms, 3×3×3 k-mesh) to 2.2 min (174 atoms, 6 k-points, cell with vacuum) on 16 vCPUs, summing to 14 min.", "r²SCAN+rVV10 single point with band energies, 6 runs: from 8 s (58 atoms, 18 k-points, bands at 1 k-point) to 6.2 min (174 atoms, 6 k-points, bands at 17 k-points, cell with vacuum) on 16 vCPUs, summing to 16 min.", "HSE06 single point with band energies (58 atoms, 12 k-points, bands at 2 k-points): 65 s on 32 vCPUs (Intel Xeon).", "HSE06 single point, 4 runs (116 atoms, 4 k-points, cell with vacuum): 2.3 to 5.1 min each on 16 vCPUs (Intel Xeon), summing to 16 min.", "Together these used 33 vCPU-hours.", "These runs were for 4 cuts of its faces together."]}}